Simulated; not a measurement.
{"formula": "Zr4Co4Si7", "space_group": "I4/mmm", "property": "vacancy", "of": {"defect": "Zr vacancy", "site": ["Zr", "8i", 0.1976, 0, 0], "charge": 0}, "method": {"name": "r²SCAN supercell, relaxed in a fixed cell", "program": "dft", "known_error": "In 25 pure metals the vacancy's energy was 0.3 eV from the measured one on average and up to 1.1 eV off; no alloy or metallic compound was checked, and of magnetic compounds only two oxides, whose O vacancies were 0.3 and 0.9 eV too high."}, "notes": ["It is in a supercell of 60 atoms that repeats every 9.4 Å.", "In the compound the chemical potential of Zr is at most its element's, and wherever it is lower, the vacancy costs less by as much.", "An element's sites are numbered in the order in which the structure lists them.", "The remaining notes are on the crystal's structure and ground state.", "r²SCAN puts the magnetic metals Cr, Fe and Co too low in energy beside many of their compounds, so one that has been made can seem unstable, most of all where that element is among its competing phases."], "values": {"formation_energy_with_its_atom_put_in_its_element_eV": 3.72, "the_same_with_no_atom_moved_eV": 4.0, "element_as": "ω-Zr (space group P6/mmm, lower in r²SCAN than its usual form)", "change_of_net_moment_muB": 0.0}, "structure": {"cell": {"a": 12.879, "c": 5.041}, "sites": [["Zr", "8h", 0.3621, 0.3621, 0], ["Zr", "8i", 0.1976, 0, 0], ["Co", "16k", 0.1473, 0.6473, 0.25], ["Si", "4e", 0, 0, 0.249], ["Si", "8h", 0.2116, 0.2116, 0], ["Si", "8i", 0.4082, 0, 0], ["Si", "8j", 0.1952, 0.5, 0]], "relaxed_in": "r²SCAN", "starting_structure": "a calculated one from the Materials Project"}, "ground_state": {"method": "r²SCAN", "program": "dft", "energy_above_hull_meV_per_atom": 10, "magnetic_order": "none"}, "notes_on_the_results": {"notes": ["Of the sites that DFT relaxed, the cheapest is Zr2.", "Relaxing moves the nearest atoms: 7 Si by up to 0.15 Å inwards; 4 Co by 0.03 Å outwards; 4 Zr by 0.04 Å inwards.", "A learned potential (PET-OMat) gave DFT its first guesses, and found no other low minimum by pushing the atoms around this vacancy. Also relaxed: Zr1, at the same energy (its largest move is Si's 0.13 Å)."]}, "run_times": {"this_property": ["The learned potential PET-OMat, relaxations of a supercell with a vacancy (59 atoms, 2 defect positions): 41 s on 16 vCPUs (AMD EPYC).", "r²SCAN relaxation in a fixed cell, 3 runs (18 k-points): from 32 s (60 atoms, 4 steps) to 55 s (59 atoms, 5 steps) on 16 vCPUs (AMD EPYC), summing to 2.0 min.", "r²SCAN single point, 9 runs: from 23 s (59 atoms, 18 k-points) to 3.8 min (59 atoms, 180 k-points) on 16 vCPUs (AMD EPYC), summing to 12 min.", "r²SCAN single point (30 atoms, 36 k-points): 24 s on 4 vCPUs (AMD EPYC).", "Together these used 3.9 vCPU-hours.", "Its runs, timed or not, include those on the perfect crystal, but not any shared ones behind its element's energy."]}}